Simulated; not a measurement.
{"formula": "Sc3GaS2", "space_group": "Immm", "property": "plasma frequency and Fermi velocity", "method": {"name": "r²SCAN", "program": "The DFT code and BoltzTraP2 26.3.1", "known_error": "In our tests on 28 metals, its plasma frequencies missed the measured ones by 13% in the median and were mostly too high, most of all in the magnets Fe and FeSn, at 1.7 and 2.6 times the measured."}, "notes": ["BoltzTraP2 interpolated the bands from 290 irreducible k-points. The sums over the Fermi surface are at 300 K, without spin–orbit coupling. The plasma frequency is Drude's, unscreened. All electrons are taken to have one mean free path λ, which isn't calculated. Correlations that make electrons heavier are left out."], "structure": {"cell": {"a": 3.632, "b": 5.341, "c": 11.6}, "sites": [["Sc", "2a", 0, 0, 0], ["Sc", "4i", 0, 0, 0.3267], ["Ga", "2d", 0.5, 0, 0.5], ["S", "4j", 0.5, 0, 0.1666]], "relaxed_in": "r²SCAN", "starting_structure": "a calculated one from the Alexandria database"}, "values": {"plasma_frequency_eV": 3.04, "rms_fermi_velocity_1e5_m_per_s": 5.89, "resistivity_times_mean_free_path_1e-16_ohm_m2": 31.6, "lowest_plasma_frequency_eV": 2.71, "highest_plasma_frequency_eV": 3.39, "resistivity_times_mean_free_path_along_best_axis_1e-16_ohm_m2": 26.2, "resistivity_times_mean_free_path_along_worst_axis_1e-16_ohm_m2": 39.1}, "ground_state": {"method": "r²SCAN", "program": "dft", "energy_above_hull_meV_per_atom": 38, "magnetic_order": "none"}, "notes_on_the_results": {"notes": ["The plasma frequency is 3.39 eV along b, 2.99 along a and 2.71 along c, with a root mean square of 3.04. On their own k-mesh, these sums have 0.19 states per eV and atom at the Fermi level.", "The resistivity times λ is 26.2 × 10⁻¹⁶ Ω m² along b, 32.0 along a and 39.1 along c, with a harmonic mean of 31.6."]}, "run_times": {"this_property": ["r²SCAN single point with band energies (6 atoms, 432 k-points, bands at 112 k-points): 13 s on 4 vCPUs (AMD EPYC).", "r²SCAN single point with band energies, 2 runs (6 atoms, 432 k-points): 7 s (bands at 290 k-points) and 9 s (bands at 320 k-points) on 16 vCPUs (AMD EPYC).", "BoltzTraP2, band interpolation and Boltzmann transport, 2 runs (6 atoms, 5 bands): 4 s (112 irreducible k-points) and 5 s (290 irreducible k-points) on 4 vCPUs (AMD EPYC).", "Together these used 5.7 vCPU-minutes."]}}